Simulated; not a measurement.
{"formula": "Sc7Ru2Te2", "space_group": "Imm2", "property": "magnetic moments under pressure", "method": {"name": "r²SCAN, from cells of slightly less and more volume with the shape and atoms relaxed, at 0 K", "program": "dft", "known_error": "In our tests of r²SCAN on three strongly magnetic metals, the net moment's fall with pressure was within 12% of the measured one in two of them, but three times too small in YFe₂, and in 29 crystals whose d ln m/d ln V was 1 or more, another meta-GGA found no magnetic order in half, and typically differed by a factor of two in the rest."}, "notes": ["The values leave out spin–orbit coupling.", "The remaining notes are on the crystal's structure and ground state.", "r²SCAN can give a metal moments that are too large, or that the real one lacks, and can choose the wrong order."], "caution": "The crystal's structure or ground state is in some doubt; see the notes after the results.", "values": {"log_moment_slope_with_log_volume": 1.1, "hydrostatic_bulk_modulus_GPa": 80.0}, "structure": {"cell": {"a": 3.769, "b": 14.821, "c": 8.661}, "sites": [["Sc", "2a", 0, 0, 0], ["Sc", "4d", 0, 0.1358, 0.4121], ["Sc", "4d", 0, 0.3165, 0.6272], ["Sc", "4d", 0, 0.3469, 0.2557], ["Ru", "4d", 0, 0.2372, 0.9377], ["Te", "2a", 0, 0, 0.6635], ["Te", "2b", 0, 0.5, 0.7612]], "relaxed_in": "r²SCAN", "starting_structure": "a calculated one, made by putting other elements into a structure from the Materials Project or the Crystallography Open Database and relaxing it with the learned potential PET-OMat"}, "ground_state": {"method": "r²SCAN", "program": "dft", "energy_above_hull_meV_per_atom": 21, "magnetic_order": "antiferromagnetic", "kind_of_order_is_decided_in_this_method": false}, "notes_on_the_results": {"notes": ["With 2% less and more volume (steps of 0.02 in ln V), and the shape and atoms relaxed, in the same magnetic order, the pressure changes by +1.67 and −1.53 GPa, which is a bulk modulus of 80.0 GPa. Each 1% of volume changes a by 0.26%, b by 0.38% and c by 0.36%.", "The integral of the spin density's size, which is 0.14 μB per atom, changes by −2.32% when squeezed and by +2.08% when stretched, so d ln m/d ln V is 1.10.", "The remaining notes are on the crystal's structure and ground state.", "The magnetic order is undecided, since the lowest states are too close to rank with confidence."]}, "run_times": {"this_property": ["r²SCAN relaxation in a fixed cell, 9 runs (22 atoms, 225 k-points, spin-polarised): from 3.8 min (3 steps) to 10 min (4 steps) on 16 vCPUs, summing to 62 min."]}}